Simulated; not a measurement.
{"material": "amorphous P₀.₉Al₀.₁O₂.₄ on GaN", "family": "amorphous insulators on GaN and silicon carbide", "design": {"channel": "GaN", "host": "P", "guest": "Al", "share": 0.1, "nitrogen": 0}, "what": "one periodic stack of amorphous P₀.₉Al₀.₁O₂.₄ and GaN(0001), with two interfaces", "formula": "Al3Ga120H18N120O91P31", "method": "Quenched from the melt with the learned potential PET-MAD, and partly relaxed in r²SCAN with the channel's inner planes held. The barriers use this stack's line-up, HSE06 edges for the channel, and dielectric-dependent PBE0 edges for the vibrating glass. The channel is two mirrored halves, whose backs are capped with hydrogen and face each other across a gap.", "check_against_measurements": {"summary": "Barriers for holes were compared with 18 photoemission values from three groups, mostly of simple oxides on GaN. A change of insulator within one group's values was 0.63 eV off, against 1.03 eV for predicting no change, but among the metal oxides alone it was hardly better than predicting no change. Barriers for electrons failed the same check (1.6 eV off, no better than no change), and oxynitrides, the interface's own dipole and the other properties are unchecked.", "properties": {"barrier for holes": {"bar": "missed, with an error in a change of 0.63 eV, where 0.5 was allowed and predicting no change gives 1.03", "least_change_taken_as_resolved": "0.65 eV"}}, "failed": {"barrier for electrons": "an error in a change of 1.63 eV, against a bar of 0.50 and 1.60 for predicting no change"}}, "known_limit": "Against 12 measured cases on GaN and SiC, ten of this method's conduction edges were within about 0.8 eV, as often high as low. MgO's was about 3 eV too low, and that of an oxide of Al and Ti 1.5 eV too high. So a change in the barrier for electrons between insulators was no better than predicting none.", "caveats": ["By our own rule, a cell is partly crystallised if its cations' strongest Bragg peak is over half a perfect crystal's. Glassy ones have 0.15 to 0.4 of it, and some lie between.", "The hybrid's gaps of these glasses can miss those of real films by about 2 eV either way. Silica's is 9.9 eV against a measured 8.9 (Afanas'ev and Stesmans, 2000), and MgO's barriers on GaN are 2.3 eV for holes and 0.1 for electrons, against a measured 1.2 and 2.8 (Supardan and colleagues, 2019)."], "quench_ps": 13.8, "partly_crystallised": false, "strongest_bragg_peak_of_the_cations": 0.289, "barriers_ev": {"electrons": 4.912, "holes": 1.285}, "r2scan_gap_at_one_k_point_ev": 0.155, "largest_force_left_ev_angstrom": 0.165, "structure_from_learned_potential": {"lattice_angstrom": [[9.567, 5.524, 0.0], [-9.567, 5.524, 0.0], [0.0, 0.0, 50.191]], "sites_fractional": [["Ga", 0.9984, 0.4942, 0.5593], ["Ga", 0.1579, 0.8261, 0.5583], ["Ga", 0.0028, 0.998, 0.5577], ["Ga", 0.1628, 0.3325, 0.5581], ["Ga", 0.3363, 0.6682, 0.5588], ["Ga", 0.3355, 0.1711, 0.5586], ["Ga", 0.4973, 0.5012, 0.5559], ["Ga", 0.6635, 0.8328, 0.556], ["Ga", 0.4989, 0.9944, 0.5594], ["Ga", 0.6636, 0.3263, 0.5589], ["Ga", 0.8221, 0.6581, 0.559], ["Ga", 0.8337, 0.1648, 0.5577], ["N", 0.1647, 0.6629, 0.5472], ["N", 0.3295, 0.9979, 0.5482], ["N", 0.1684, 0.168, 0.5462], ["N", 0.3284, 0.4983, 0.5458], ["N", 0.497, 0.8325, 0.5439], ["N", 0.5025, 0.3347, 0.5454], ["N", 0.6649, 0.6671, 0.5445], ["N", 0.8365, 0.9992, 0.5462], ["N", 0.6645, 0.1614, 0.5462], ["N", 0.8312, 0.4951, 0.5474], ["N", 0.9907, 0.8252, 0.5457], ["N", 0.9979, 0.3314, 0.5445], ["Ga", 0.1665, 0.6657, 0.5076], ["Ga", 0.3332, 0.9997, 0.5079], ["Ga", 0.1672, 0.1674, 0.5071], ["Ga", 0.3322, 0.5001, 0.5069], ["Ga", 0.4992, 0.8333, 0.5063], ["Ga", 0.5008, 0.3335, 0.5068], ["Ga", 0.6672, 0.6671, 0.5063], ["Ga", 0.8341, 0.0003, 0.507], ["Ga", 0.6663, 0.1657, 0.5072], ["Ga", 0.8333, 0.4993, 0.5077], ["Ga", 0.9982, 0.8319, 0.507], ["Ga", 0.9999, 0.3334, 0.5066], ["N", 0.0, 0.5, 0.4945], ["N", 0.1667, 0.8333, 0.4945], ["N", 0.0, 0.0, 0.4945], ["N", 0.1667, 0.3333, 0.4945], ["N", 0.3333, 0.6667, 0.4945], ["N", 0.3333, 0.1667, 0.4945], ["N", 0.5, 0.5, 0.4945], ["N", 0.6667, 0.8333, 0.4945], ["N", 0.5, 0.0, 0.4945], ["N", 0.6667, 0.3333, 0.4945], ["N", 0.8333, 0.6667, 0.4945], ["N", 0.8333, 0.1667, 0.4945], ["Ga", 0.0, 0.5, 0.4555], ["Ga", 0.1667, 0.8333, 0.4555], ["Ga", 0.0, 0.0, 0.4555], ["Ga", 0.1667, 0.3333, 0.4555], ["Ga", 0.3333, 0.6667, 0.4555], ["Ga", 0.3333, 0.1667, 0.4555], ["Ga", 0.5, 0.5, 0.4555], ["Ga", 0.6667, 0.8333, 0.4555], ["Ga", 0.5, 0.0, 0.4555], ["Ga", 0.6667, 0.3333, 0.4555], ["Ga", 0.8333, 0.6667, 0.4555], ["Ga", 0.8333, 0.1667, 0.4555], ["N", 0.1667, 0.6667, 0.4428], ["N", 0.3333, 1.0, 0.4428], ["N", 0.1667, 0.1667, 0.4428], ["N", 0.3333, 0.5, 0.4428], ["N", 0.5, 0.8333, 0.4428], ["N", 0.5, 0.3333, 0.4428], ["N", 0.6667, 0.6667, 0.4428], ["N", 0.8333, 1.0, 0.4428], ["N", 0.6667, 0.1667, 0.4428], ["N", 0.8333, 0.5, 0.4428], ["N", 0.0, 0.8333, 0.4428], ["N", 1.0, 0.3333, 0.4428], ["Ga", 0.1667, 0.6667, 0.4038], ["Ga", 0.3333, 1.0, 0.4038], ["Ga", 0.1667, 0.1667, 0.4038], ["Ga", 0.3333, 0.5, 0.4038], ["Ga", 0.5, 0.8333, 0.4038], ["Ga", 0.5, 0.3333, 0.4038], ["Ga", 0.6667, 0.6667, 0.4038], ["Ga", 0.8333, 1.0, 0.4038], ["Ga", 0.6667, 0.1667, 0.4038], ["Ga", 0.8333, 0.5, 0.4038], ["Ga", 0.0, 0.8333, 0.4038], ["Ga", 1.0, 0.3333, 0.4038], ["N", 0.0, 0.5, 0.391], ["N", 0.1667, 0.8333, 0.391], ["N", 0.0, 0.0, 0.391], ["N", 0.1667, 0.3333, 0.391], ["N", 0.3333, 0.6667, 0.391], ["N", 0.3333, 0.1667, 0.391], ["N", 0.5, 0.5, 0.391], ["N", 0.6667, 0.8333, 0.391], ["N", 0.5, 0.0, 0.391], ["N", 0.6667, 0.3333, 0.391], ["N", 0.8333, 0.6667, 0.391], ["N", 0.8333, 0.1667, 0.391], ["Ga", 0.0, 0.5, 0.352], ["Ga", 0.1667, 0.8333, 0.352], ["Ga", 0.0, 0.0, 0.352], ["Ga", 0.1667, 0.3333, 0.352], ["Ga", 0.3333, 0.6667, 0.352], ["Ga", 0.3333, 0.1667, 0.352], ["Ga", 0.5, 0.5, 0.352], ["Ga", 0.6667, 0.8333, 0.352], ["Ga", 0.5, 0.0, 0.352], ["Ga", 0.6667, 0.3333, 0.352], ["Ga", 0.8333, 0.6667, 0.352], ["Ga", 0.8333, 0.1667, 0.352], ["N", 0.1667, 0.6667, 0.3393], ["N", 0.3333, 1.0, 0.3393], ["N", 0.1667, 0.1667, 0.3393], ["N", 0.3333, 0.5, 0.3393], ["N", 0.5, 0.8333, 0.3393], ["N", 0.5, 0.3333, 0.3393], ["N", 0.6667, 0.6667, 0.3393], ["N", 0.8333, 1.0, 0.3393], ["N", 0.6667, 0.1667, 0.3393], ["N", 0.8333, 0.5, 0.3393], ["N", 0.0, 0.8333, 0.3393], ["N", 1.0, 0.3333, 0.3393], ["H", 0.3333, 1.0, 0.319], ["H", 0.1667, 0.1667, 0.319], ["H", 0.3333, 0.5, 0.319], ["H", 0.5, 0.8333, 0.319], ["H", 0.6667, 0.6667, 0.319], ["H", 0.6667, 0.1667, 0.319], ["H", 0.8333, 0.5, 0.319], ["H", 0.0, 0.8333, 0.319], ["H", 1.0, 0.3333, 0.319], ["Ga", 0.9988, 0.5017, 0.0004], ["Ga", 0.1681, 0.8357, 0.0009], ["Ga", 0.9976, 0.9968, 0.0001], ["Ga", 0.1679, 0.3425, 0.9982], ["Ga", 0.3383, 0.6717, 0.0007], ["Ga", 0.3358, 0.1672, 0.9999], ["Ga", 0.5043, 0.5016, 0.9995], ["Ga", 0.6669, 0.8345, 0.0009], ["Ga", 0.5015, 0.0029, 0.0044], ["Ga", 0.6673, 0.3377, 0.9994], ["Ga", 0.8313, 0.6659, 0.9986], ["Ga", 0.8337, 0.1668, 0.9998], ["N", 0.1686, 0.6682, 0.0122], ["N", 0.3325, 0.0016, 0.0141], ["N", 0.1663, 0.1711, 0.01], ["N", 0.3361, 0.5025, 0.0117], ["N", 0.5017, 0.8346, 0.015], ["N", 0.4976, 0.3316, 0.0132], ["N", 0.6679, 0.67, 0.013], ["N", 0.8339, 0.0014, 0.0128], ["N", 0.6707, 0.1725, 0.0127], ["N", 0.8354, 0.502, 0.0131], ["N", 0.9994, 0.8309, 0.0129], ["N", 0.0006, 0.3348, 0.0123], ["Ga", 0.167, 0.6669, 0.0515], ["Ga", 0.3327, 0.0003, 0.0525], ["Ga", 0.1667, 0.1677, 0.0508], ["Ga", 0.3343, 0.5002, 0.0512], ["Ga", 0.5004, 0.8327, 0.0528], ["Ga", 0.4999, 0.3331, 0.0516], ["Ga", 0.6671, 0.667, 0.0515], ["Ga", 0.8331, 0.0, 0.0517], ["Ga", 0.6684, 0.169, 0.0518], ["Ga", 0.8335, 0.5006, 0.0515], ["Ga", 0.999, 0.8319, 0.0515], ["Ga", 0.0003, 0.3336, 0.0514], ["N", 0.0, 0.5, 0.0645], ["N", 0.1667, 0.8333, 0.0645], ["N", 0.0, 0.0, 0.0645], ["N", 0.1667, 0.3333, 0.0645], ["N", 0.3333, 0.6667, 0.0645], ["N", 0.3333, 0.1667, 0.0645], ["N", 0.5, 0.5, 0.0645], ["N", 0.6667, 0.8333, 0.0645], ["N", 0.5, 0.0, 0.0645], ["N", 0.6667, 0.3333, 0.0645], ["N", 0.8333, 0.6667, 0.0645], ["N", 0.8333, 0.1667, 0.0645], ["Ga", 0.0, 0.5, 0.1035], ["Ga", 0.1667, 0.8333, 0.1035], ["Ga", 0.0, 0.0, 0.1035], ["Ga", 0.1667, 0.3333, 0.1035], ["Ga", 0.3333, 0.6667, 0.1035], ["Ga", 0.3333, 0.1667, 0.1035], ["Ga", 0.5, 0.5, 0.1035], ["Ga", 0.6667, 0.8333, 0.1035], ["Ga", 0.5, 0.0, 0.1035], ["Ga", 0.6667, 0.3333, 0.1035], ["Ga", 0.8333, 0.6667, 0.1035], ["Ga", 0.8333, 0.1667, 0.1035], ["N", 0.1667, 0.6667, 0.1162], ["N", 0.3333, 1.0, 0.1162], ["N", 0.1667, 0.1667, 0.1162], ["N", 0.3333, 0.5, 0.1162], ["N", 0.5, 0.8333, 0.1162], ["N", 0.5, 0.3333, 0.1162], ["N", 0.6667, 0.6667, 0.1162], ["N", 0.8333, 1.0, 0.1162], ["N", 0.6667, 0.1667, 0.1162], ["N", 0.8333, 0.5, 0.1162], ["N", 0.0, 0.8333, 0.1162], ["N", 1.0, 0.3333, 0.1162], ["Ga", 0.1667, 0.6667, 0.1552], ["Ga", 0.3333, 1.0, 0.1552], ["Ga", 0.1667, 0.1667, 0.1552], ["Ga", 0.3333, 0.5, 0.1552], ["Ga", 0.5, 0.8333, 0.1552], ["Ga", 0.5, 0.3333, 0.1552], ["Ga", 0.6667, 0.6667, 0.1552], ["Ga", 0.8333, 1.0, 0.1552], ["Ga", 0.6667, 0.1667, 0.1552], ["Ga", 0.8333, 0.5, 0.1552], ["Ga", 0.0, 0.8333, 0.1552], ["Ga", 1.0, 0.3333, 0.1552], ["N", 0.0, 0.5, 0.168], ["N", 0.1667, 0.8333, 0.168], ["N", 0.0, 0.0, 0.168], ["N", 0.1667, 0.3333, 0.168], ["N", 0.3333, 0.6667, 0.168], ["N", 0.3333, 0.1667, 0.168], ["N", 0.5, 0.5, 0.168], ["N", 0.6667, 0.8333, 0.168], ["N", 0.5, 0.0, 0.168], ["N", 0.6667, 0.3333, 0.168], ["N", 0.8333, 0.6667, 0.168], ["N", 0.8333, 0.1667, 0.168], ["Ga", 0.0, 0.5, 0.207], ["Ga", 0.1667, 0.8333, 0.207], ["Ga", 0.0, 0.0, 0.207], ["Ga", 0.1667, 0.3333, 0.207], ["Ga", 0.3333, 0.6667, 0.207], ["Ga", 0.3333, 0.1667, 0.207], ["Ga", 0.5, 0.5, 0.207], ["Ga", 0.6667, 0.8333, 0.207], ["Ga", 0.5, 0.0, 0.207], ["Ga", 0.6667, 0.3333, 0.207], ["Ga", 0.8333, 0.6667, 0.207], ["Ga", 0.8333, 0.1667, 0.207], ["N", 0.1667, 0.6667, 0.2197], ["N", 0.3333, 1.0, 0.2197], ["N", 0.1667, 0.1667, 0.2197], ["N", 0.3333, 0.5, 0.2197], ["N", 0.5, 0.8333, 0.2197], ["N", 0.5, 0.3333, 0.2197], ["N", 0.6667, 0.6667, 0.2197], ["N", 0.8333, 1.0, 0.2197], ["N", 0.6667, 0.1667, 0.2197], ["N", 0.8333, 0.5, 0.2197], ["N", 0.0, 0.8333, 0.2197], ["N", 1.0, 0.3333, 0.2197], ["H", 0.3333, 1.0, 0.2401], ["H", 0.1667, 0.1667, 0.2401], ["H", 0.3333, 0.5, 0.2401], ["H", 0.5, 0.8333, 0.2401], ["H", 0.6667, 0.6667, 0.2401], ["H", 0.6667, 0.1667, 0.2401], ["H", 0.8333, 0.5, 0.2401], ["H", 0.0, 0.8333, 0.2401], ["H", 1.0, 0.3333, 0.2401], ["O", 0.3265, 0.0124, 0.806], ["O", 0.7525, 0.6006, 0.5941], ["O", 0.1316, 0.3826, 0.839], ["O", 0.1246, 0.517, 0.8757], ["O", 0.5031, 0.9628, 0.5956], ["P", 0.5641, 0.7486, 0.7448], ["O", 0.1427, 0.9861, 0.7719], ["O", 0.1748, 0.4058, 0.9617], ["O", 0.0256, 0.3266, 0.7927], ["O", 0.5409, 0.1247, 0.8363], ["P", 0.9781, 0.9677, 0.9357], ["P", 0.7597, 0.0644, 0.6809], ["O", 0.5585, 0.7787, 0.8093], ["O", 0.4392, 0.6676, 0.7651], ["P", 0.9907, 0.3995, 0.7713], ["O", 0.4663, 0.9734, 0.8859], ["P", 0.4523, 0.4748, 0.7158], ["Al", 0.0279, 0.1344, 0.7009], ["P", 0.3908, 0.0476, 0.8356], ["O", 0.9604, 0.8396, 0.6304], ["O", 0.0622, 0.2728, 0.6792], ["O", 0.2118, 0.2166, 0.8187], ["O", 0.1761, 0.5638, 0.9236], ["O", 0.3374, 0.9772, 0.9251], ["O", 0.5581, 0.6194, 0.7284], ["O", 0.5611, 0.762, 0.6832], ["O", 0.1304, 0.3309, 0.5945], ["P", 0.1597, 0.6693, 0.8019], ["O", 0.1152, 0.2028, 0.7306], ["P", 0.5179, 0.3345, 0.7603], ["O", 0.8099, 0.7828, 0.6693], ["O", 0.7674, 0.9886, 0.6564], ["O", 0.6353, 0.6593, 0.6319], ["O", 0.3095, 0.1136, 0.8495], ["O", 0.5555, 0.4501, 0.7785], ["P", 0.9938, 0.3208, 0.6047], ["O", 0.6633, 0.3641, 0.964], ["O", 0.5279, 0.494, 0.9641], ["O", 0.1819, 0.8978, 0.7171], ["O", 0.9875, 0.4512, 0.5957], ["O", 0.4975, 0.527, 0.592], ["O", 0.4186, 0.7408, 0.8623], ["P", 0.1859, 0.3402, 0.7451], ["O", 0.5936, 0.1611, 0.9216], ["O", 0.8658, 0.1874, 0.5939], ["P", 0.661, 0.4947, 0.9514], ["P", 0.3663, 0.8301, 0.8712], ["O", 0.8514, 0.5917, 0.6484], ["O", 0.4542, 0.1641, 0.6365], ["O", 0.3754, 0.7026, 0.5945], ["O", 0.9888, 0.3026, 0.635], ["O", 0.5024, 0.8829, 0.9261], ["P", 0.9038, 0.7341, 0.6575], ["O", 0.0821, 0.5674, 0.7789], ["O", 0.5025, 0.981, 0.9682], ["O", 0.0172, 0.4784, 0.6709], ["O", 0.374, 0.2237, 0.5947], ["P", 0.079, 0.8981, 0.6102], ["O", 0.3309, 0.5324, 0.8059], ["O", 0.6437, 0.8409, 0.5918], ["O", 0.9013, 0.3928, 0.8462], ["O", 0.1842, 0.861, 0.9639], ["P", 0.5112, 0.8321, 0.6051], ["O", 0.8463, 0.0602, 0.7039], ["O", 0.0896, 0.7877, 0.5937], ["O", 0.3736, 0.7165, 0.9641], ["P", 0.0867, 0.4503, 0.9456], ["O", 0.5294, 0.825, 0.6344], ["Al", 0.6624, 0.7977, 0.6541], ["P", 0.5058, 0.8536, 0.9568], ["O", 0.0942, 0.9609, 0.8232], ["O", 0.1361, 0.9991, 0.9293], ["O", 0.2366, 0.76, 0.8912], ["O", 0.3263, 0.1283, 0.963], ["O", 0.9816, 0.3289, 0.9273], ["O", 0.3542, 0.8106, 0.6856], ["O", 0.8156, 0.2218, 0.6725], ["P", 0.0507, 0.4508, 0.8478], ["O", 0.0602, 0.0013, 0.5931], ["O", 0.8781, 0.8713, 0.9168], ["O", 0.0868, 0.4041, 0.7459], ["O", 0.2846, 0.0187, 0.6724], ["O", 0.5684, 0.4126, 0.6248], ["O", 0.5085, 0.1992, 0.7606], ["P", 0.9808, 0.3353, 0.6663], ["O", 0.4739, 0.3604, 0.7312], ["O", 0.6063, 0.006, 0.6908], ["O", 0.3049, 0.4496, 0.7261], ["O", 0.3176, 0.7452, 0.7963], ["P", 0.4278, 0.6803, 0.7972], ["O", 0.313, 0.8909, 0.848], ["P", 0.4928, 0.0177, 0.9162], ["O", 0.2407, 0.1956, 0.6456], ["P", 0.167, 0.9441, 0.7976], ["O", 0.4601, 0.4599, 0.6873], ["O", 0.9583, 0.9341, 0.9657], ["O", 0.1247, 0.6047, 0.8295], ["P", 0.1436, 0.9288, 0.6917], ["O", 0.0731, 0.017, 0.689], ["O", 0.8456, 0.1648, 0.9634], ["P", 0.6203, 0.5611, 0.6105], ["P", 0.2476, 0.9936, 0.9473], ["O", 0.7846, 0.0865, 0.914], ["O", 0.0477, 0.7952, 0.6734], ["O", 0.1121, 0.7782, 0.7996], ["P", 0.4894, 0.8373, 0.6947], ["O", 0.8513, 0.3627, 0.763], ["O", 0.223, 0.9736, 0.625], ["O", 0.6371, 0.8493, 0.9642], ["O", 0.0113, 0.1274, 0.935], ["Al", 0.1908, 0.3552, 0.807], ["P", 0.1644, 0.1067, 0.8406], ["P", 0.5036, 0.2652, 0.6116], ["O", 0.7933, 0.6273, 0.9635], ["P", 0.2928, 0.0986, 0.6465], ["O", 0.704, 0.8439, 0.7537], ["P", 0.1121, 0.6073, 0.8986], ["P", 0.8874, 0.1636, 0.9343], ["O", 0.0786, 0.0984, 0.863], ["O", 0.0142, 0.507, 0.9631], ["O", 0.6546, 0.4919, 0.9223], ["O", 0.242, 0.3319, 0.7716], ["O", 0.981, 0.602, 0.9034], ["O", 0.4932, 0.8117, 0.7261], ["O", 0.6183, 0.2639, 0.5951]]}, "structure_after_r2scan": {"lattice_angstrom": [[9.567, 5.524, 0.0], [-9.567, 5.524, 0.0], [0.0, 0.0, 50.191]], "sites_fractional": [["Ga", 0.9991, 0.4944, 0.56], ["Ga", 0.1591, 0.8269, 0.559], ["Ga", 0.0042, 0.9986, 0.5582], ["Ga", 0.1637, 0.3329, 0.5586], ["Ga", 0.3373, 0.6687, 0.5593], ["Ga", 0.3367, 0.172, 0.559], ["Ga", 0.4985, 0.5019, 0.5565], ["Ga", 0.6648, 0.8334, 0.5563], ["Ga", 0.4999, 0.9948, 0.5598], ["Ga", 0.6643, 0.3262, 0.5591], ["Ga", 0.8229, 0.6583, 0.5594], ["Ga", 0.8349, 0.1654, 0.5582], ["N", 0.1654, 0.6635, 0.5476], ["N", 0.3306, 0.9986, 0.5485], ["N", 0.1696, 0.1686, 0.5464], ["N", 0.3296, 0.4988, 0.5462], ["N", 0.4981, 0.833, 0.5441], ["N", 0.5036, 0.3354, 0.5456], ["N", 0.666, 0.6674, 0.5447], ["N", 0.8379, 0.0, 0.5464], ["N", 0.6655, 0.1616, 0.5465], ["N", 0.832, 0.4953, 0.5477], ["N", 0.9919, 0.8256, 0.5461], ["N", 0.9989, 0.3321, 0.5447], ["Ga", 0.1666, 0.6657, 0.5079], ["Ga", 0.3333, 0.9998, 0.5081], ["Ga", 0.1674, 0.1676, 0.5073], ["Ga", 0.3323, 0.5001, 0.5072], ["Ga", 0.4993, 0.8334, 0.5064], ["Ga", 0.5009, 0.3337, 0.5069], ["Ga", 0.6673, 0.6671, 0.5065], ["Ga", 0.8344, 0.0005, 0.5072], ["Ga", 0.6664, 0.1656, 0.5074], ["Ga", 0.8335, 0.4993, 0.5079], ["Ga", 0.9982, 0.8319, 0.5073], ["Ga", 0.0, 0.3335, 0.5068], ["N", 0.0, 0.5, 0.4945], ["N", 0.1667, 0.8333, 0.4945], ["N", 0.0, 0.0, 0.4945], ["N", 0.1667, 0.3333, 0.4945], ["N", 0.3333, 0.6667, 0.4945], ["N", 0.3333, 0.1667, 0.4945], ["N", 0.5, 0.5, 0.4945], ["N", 0.6667, 0.8333, 0.4945], ["N", 0.5, 0.0, 0.4945], ["N", 0.6667, 0.3333, 0.4945], ["N", 0.8333, 0.6667, 0.4945], ["N", 0.8333, 0.1667, 0.4945], ["Ga", 0.0, 0.5, 0.4555], ["Ga", 0.1667, 0.8333, 0.4555], ["Ga", 0.0, 0.0, 0.4555], ["Ga", 0.1667, 0.3333, 0.4555], ["Ga", 0.3333, 0.6667, 0.4555], ["Ga", 0.3333, 0.1667, 0.4555], ["Ga", 0.5, 0.5, 0.4555], ["Ga", 0.6667, 0.8333, 0.4555], ["Ga", 0.5, 0.0, 0.4555], ["Ga", 0.6667, 0.3333, 0.4555], ["Ga", 0.8333, 0.6667, 0.4555], ["Ga", 0.8333, 0.1667, 0.4555], ["N", 0.1667, 0.6667, 0.4428], ["N", 0.3333, 1.0, 0.4428], ["N", 0.1667, 0.1667, 0.4428], ["N", 0.3333, 0.5, 0.4428], ["N", 0.5, 0.8333, 0.4428], ["N", 0.5, 0.3333, 0.4428], ["N", 0.6667, 0.6667, 0.4428], ["N", 0.8333, 1.0, 0.4428], ["N", 0.6667, 0.1667, 0.4428], ["N", 0.8333, 0.5, 0.4428], ["N", 0.0, 0.8333, 0.4428], ["N", 1.0, 0.3333, 0.4428], ["Ga", 0.1667, 0.6667, 0.4038], ["Ga", 0.3333, 1.0, 0.4038], ["Ga", 0.1667, 0.1667, 0.4038], ["Ga", 0.3333, 0.5, 0.4038], ["Ga", 0.5, 0.8333, 0.4038], ["Ga", 0.5, 0.3333, 0.4038], ["Ga", 0.6667, 0.6667, 0.4038], ["Ga", 0.8333, 1.0, 0.4038], ["Ga", 0.6667, 0.1667, 0.4038], ["Ga", 0.8333, 0.5, 0.4038], ["Ga", 0.0, 0.8333, 0.4038], ["Ga", 1.0, 0.3333, 0.4038], ["N", 0.0, 0.5, 0.391], ["N", 0.1667, 0.8333, 0.391], ["N", 0.0, 0.0, 0.391], ["N", 0.1667, 0.3333, 0.391], ["N", 0.3333, 0.6667, 0.391], ["N", 0.3333, 0.1667, 0.391], ["N", 0.5, 0.5, 0.391], ["N", 0.6667, 0.8333, 0.391], ["N", 0.5, 0.0, 0.391], ["N", 0.6667, 0.3333, 0.391], ["N", 0.8333, 0.6667, 0.391], ["N", 0.8333, 0.1667, 0.391], ["Ga", 0.0, 0.5, 0.352], ["Ga", 0.1667, 0.8333, 0.352], ["Ga", 0.0, 0.0, 0.352], ["Ga", 0.1667, 0.3333, 0.352], ["Ga", 0.3333, 0.6667, 0.352], ["Ga", 0.3333, 0.1667, 0.352], ["Ga", 0.5, 0.5, 0.352], ["Ga", 0.6667, 0.8333, 0.352], ["Ga", 0.5, 0.0, 0.352], ["Ga", 0.6667, 0.3333, 0.352], ["Ga", 0.8333, 0.6667, 0.352], ["Ga", 0.8333, 0.1667, 0.352], ["N", 0.1667, 0.6667, 0.3393], ["N", 0.3333, 1.0, 0.3393], ["N", 0.1667, 0.1667, 0.3393], ["N", 0.3333, 0.5, 0.3393], ["N", 0.5, 0.8333, 0.3393], ["N", 0.5, 0.3333, 0.3393], ["N", 0.6667, 0.6667, 0.3393], ["N", 0.8333, 1.0, 0.3393], ["N", 0.6667, 0.1667, 0.3393], ["N", 0.8333, 0.5, 0.3393], ["N", 0.0, 0.8333, 0.3393], ["N", 1.0, 0.3333, 0.3393], ["H", 0.3333, 1.0, 0.319], ["H", 0.1667, 0.1667, 0.319], ["H", 0.3333, 0.5, 0.319], ["H", 0.5, 0.8333, 0.319], ["H", 0.6667, 0.6667, 0.319], ["H", 0.6667, 0.1667, 0.319], ["H", 0.8333, 0.5, 0.319], ["H", 0.0, 0.8333, 0.319], ["H", 1.0, 0.3333, 0.319], ["Ga", 0.9996, 0.5018, 0.0003], ["Ga", 0.168, 0.8358, 0.001], ["Ga", 0.9977, 0.9974, 0.0003], ["Ga", 0.1681, 0.3426, 0.9985], ["Ga", 0.339, 0.6722, 0.0007], ["Ga", 0.3354, 0.1666, 0.9996], ["Ga", 0.5049, 0.5016, 0.9991], ["Ga", 0.6674, 0.8349, 0.0009], ["Ga", 0.5019, 0.0029, 0.0044], ["Ga", 0.6681, 0.3385, 0.9994], ["Ga", 0.8317, 0.6662, 0.9986], ["Ga", 0.8343, 0.1675, 0.0002], ["N", 0.1693, 0.6687, 0.0122], ["N", 0.3329, 0.0018, 0.014], ["N", 0.1667, 0.1712, 0.0102], ["N", 0.337, 0.503, 0.0118], ["N", 0.5025, 0.835, 0.0151], ["N", 0.4975, 0.3313, 0.0131], ["N", 0.6682, 0.6702, 0.013], ["N", 0.8339, 0.0016, 0.013], ["N", 0.671, 0.1727, 0.0127], ["N", 0.8365, 0.5025, 0.0132], ["N", 0.9997, 0.8316, 0.0129], ["N", 0.0013, 0.3354, 0.0127], ["Ga", 0.167, 0.6669, 0.0515], ["Ga", 0.3327, 0.0004, 0.0524], ["Ga", 0.1668, 0.1678, 0.0507], ["Ga", 0.3345, 0.5003, 0.0511], ["Ga", 0.5005, 0.8328, 0.0528], ["Ga", 0.4997, 0.333, 0.0514], ["Ga", 0.6671, 0.6671, 0.0514], ["Ga", 0.833, 0.9999, 0.0517], ["Ga", 0.6684, 0.169, 0.0517], ["Ga", 0.8337, 0.5006, 0.0515], ["Ga", 0.9989, 0.8319, 0.0515], ["Ga", 0.0004, 0.3338, 0.0515], ["N", 0.0, 0.5, 0.0645], ["N", 0.1667, 0.8333, 0.0645], ["N", 0.0, 0.0, 0.0645], ["N", 0.1667, 0.3333, 0.0645], ["N", 0.3333, 0.6667, 0.0645], ["N", 0.3333, 0.1667, 0.0645], ["N", 0.5, 0.5, 0.0645], ["N", 0.6667, 0.8333, 0.0645], ["N", 0.5, 0.0, 0.0645], ["N", 0.6667, 0.3333, 0.0645], ["N", 0.8333, 0.6667, 0.0645], ["N", 0.8333, 0.1667, 0.0645], ["Ga", 0.0, 0.5, 0.1035], ["Ga", 0.1667, 0.8333, 0.1035], ["Ga", 0.0, 0.0, 0.1035], ["Ga", 0.1667, 0.3333, 0.1035], ["Ga", 0.3333, 0.6667, 0.1035], ["Ga", 0.3333, 0.1667, 0.1035], ["Ga", 0.5, 0.5, 0.1035], ["Ga", 0.6667, 0.8333, 0.1035], ["Ga", 0.5, 0.0, 0.1035], ["Ga", 0.6667, 0.3333, 0.1035], ["Ga", 0.8333, 0.6667, 0.1035], ["Ga", 0.8333, 0.1667, 0.1035], ["N", 0.1667, 0.6667, 0.1162], ["N", 0.3333, 1.0, 0.1162], ["N", 0.1667, 0.1667, 0.1162], ["N", 0.3333, 0.5, 0.1162], ["N", 0.5, 0.8333, 0.1162], ["N", 0.5, 0.3333, 0.1162], ["N", 0.6667, 0.6667, 0.1162], ["N", 0.8333, 1.0, 0.1162], ["N", 0.6667, 0.1667, 0.1162], ["N", 0.8333, 0.5, 0.1162], ["N", 0.0, 0.8333, 0.1162], ["N", 1.0, 0.3333, 0.1162], ["Ga", 0.1667, 0.6667, 0.1552], ["Ga", 0.3333, 1.0, 0.1552], ["Ga", 0.1667, 0.1667, 0.1552], ["Ga", 0.3333, 0.5, 0.1552], ["Ga", 0.5, 0.8333, 0.1552], ["Ga", 0.5, 0.3333, 0.1552], ["Ga", 0.6667, 0.6667, 0.1552], ["Ga", 0.8333, 1.0, 0.1552], ["Ga", 0.6667, 0.1667, 0.1552], ["Ga", 0.8333, 0.5, 0.1552], ["Ga", 0.0, 0.8333, 0.1552], ["Ga", 1.0, 0.3333, 0.1552], ["N", 0.0, 0.5, 0.168], ["N", 0.1667, 0.8333, 0.168], ["N", 0.0, 0.0, 0.168], ["N", 0.1667, 0.3333, 0.168], ["N", 0.3333, 0.6667, 0.168], ["N", 0.3333, 0.1667, 0.168], ["N", 0.5, 0.5, 0.168], ["N", 0.6667, 0.8333, 0.168], ["N", 0.5, 0.0, 0.168], ["N", 0.6667, 0.3333, 0.168], ["N", 0.8333, 0.6667, 0.168], ["N", 0.8333, 0.1667, 0.168], ["Ga", 0.0, 0.5, 0.207], ["Ga", 0.1667, 0.8333, 0.207], ["Ga", 0.0, 0.0, 0.207], ["Ga", 0.1667, 0.3333, 0.207], ["Ga", 0.3333, 0.6667, 0.207], ["Ga", 0.3333, 0.1667, 0.207], ["Ga", 0.5, 0.5, 0.207], ["Ga", 0.6667, 0.8333, 0.207], ["Ga", 0.5, 0.0, 0.207], ["Ga", 0.6667, 0.3333, 0.207], ["Ga", 0.8333, 0.6667, 0.207], ["Ga", 0.8333, 0.1667, 0.207], ["N", 0.1667, 0.6667, 0.2197], ["N", 0.3333, 1.0, 0.2197], ["N", 0.1667, 0.1667, 0.2197], ["N", 0.3333, 0.5, 0.2197], ["N", 0.5, 0.8333, 0.2197], ["N", 0.5, 0.3333, 0.2197], ["N", 0.6667, 0.6667, 0.2197], ["N", 0.8333, 1.0, 0.2197], ["N", 0.6667, 0.1667, 0.2197], ["N", 0.8333, 0.5, 0.2197], ["N", 0.0, 0.8333, 0.2197], ["N", 1.0, 0.3333, 0.2197], ["H", 0.3333, 1.0, 0.2401], ["H", 0.1667, 0.1667, 0.2401], ["H", 0.3333, 0.5, 0.2401], ["H", 0.5, 0.8333, 0.2401], ["H", 0.6667, 0.6667, 0.2401], ["H", 0.6667, 0.1667, 0.2401], ["H", 0.8333, 0.5, 0.2401], ["H", 0.0, 0.8333, 0.2401], ["H", 1.0, 0.3333, 0.2401], ["O", 0.3213, 0.9669, 0.8028], ["O", 0.7579, 0.6063, 0.5949], ["O", 0.1508, 0.3682, 0.8408], ["O", 0.1328, 0.4997, 0.8774], ["O", 0.5052, 0.9639, 0.596], ["P", 0.5754, 0.7613, 0.7466], ["O", 0.1186, 0.9462, 0.7741], ["O", 0.176, 0.4035, 0.9621], ["O", 0.0537, 0.3072, 0.7924], ["O", 0.5624, 0.0842, 0.8265], ["P", 0.9744, 0.9646, 0.9357], ["P", 0.7655, 0.0678, 0.6818], ["O", 0.5192, 0.7945, 0.8107], ["O", 0.4472, 0.6673, 0.7654], ["P", 0.0088, 0.3755, 0.7716], ["O", 0.4655, 0.9707, 0.8854], ["P", 0.4926, 0.4914, 0.718], ["Al", 0.0362, 0.1476, 0.7033], ["P", 0.4137, 0.0185, 0.8295], ["O", 0.9646, 0.8456, 0.631], ["O", 0.0681, 0.2799, 0.6802], ["O", 0.2479, 0.2153, 0.8184], ["O", 0.1842, 0.5639, 0.9243], ["O", 0.3327, 0.9703, 0.925], ["O", 0.5847, 0.6418, 0.7299], ["O", 0.5633, 0.7651, 0.684], ["O", 0.1322, 0.3311, 0.595], ["P", 0.1307, 0.6341, 0.8035], ["O", 0.1215, 0.2264, 0.7327], ["P", 0.5063, 0.3677, 0.7691], ["O", 0.8147, 0.7912, 0.6703], ["O", 0.7681, 0.9914, 0.6571], ["O", 0.6394, 0.6623, 0.6327], ["O", 0.3566, 0.1052, 0.8446], ["O", 0.577, 0.5015, 0.7827], ["P", 0.996, 0.3212, 0.6054], ["O", 0.6644, 0.3643, 0.9641], ["O", 0.53, 0.495, 0.9639], ["O", 0.1935, 0.9057, 0.7179], ["O", 0.9902, 0.4519, 0.5964], ["O", 0.5022, 0.5298, 0.5925], ["O", 0.4447, 0.7352, 0.8683], ["P", 0.2238, 0.3621, 0.7458], ["O", 0.5867, 0.1595, 0.9214], ["O", 0.8677, 0.1881, 0.5945], ["P", 0.6631, 0.4951, 0.951], ["P", 0.3814, 0.8208, 0.8714], ["O", 0.8592, 0.6004, 0.6502], ["O", 0.4604, 0.1678, 0.6368], ["O", 0.3774, 0.7036, 0.5949], ["O", 0.9905, 0.3016, 0.6356], ["O", 0.5015, 0.8827, 0.9261], ["P", 0.9092, 0.7429, 0.6588], ["O", 0.0217, 0.5167, 0.7853], ["O", 0.502, 0.981, 0.9683], ["O", 0.019, 0.4817, 0.6709], ["O", 0.379, 0.2269, 0.595], ["P", 0.0834, 0.9031, 0.611], ["O", 0.3424, 0.5282, 0.8064], ["O", 0.6457, 0.8417, 0.5921], ["O", 0.9126, 0.361, 0.8479], ["O", 0.1811, 0.8581, 0.9641], ["P", 0.5134, 0.8329, 0.6055], ["O", 0.8534, 0.0625, 0.7045], ["O", 0.0958, 0.7935, 0.5945], ["O", 0.375, 0.7171, 0.9643], ["P", 0.0903, 0.4497, 0.9456], ["O", 0.5316, 0.826, 0.6348], ["Al", 0.6647, 0.8005, 0.6551], ["P", 0.5061, 0.8545, 0.9566], ["O", 0.1178, 0.9586, 0.8259], ["O", 0.1302, 0.9918, 0.9292], ["O", 0.2412, 0.7509, 0.8892], ["O", 0.3208, 0.1235, 0.9628], ["O", 0.9853, 0.3289, 0.927], ["O", 0.3601, 0.8182, 0.6871], ["O", 0.821, 0.2254, 0.6737], ["P", 0.0628, 0.4291, 0.8494], ["O", 0.0648, 0.0054, 0.5934], ["O", 0.87, 0.8661, 0.9178], ["O", 0.1502, 0.4489, 0.7523], ["O", 0.2926, 0.0276, 0.6732], ["O", 0.5736, 0.4161, 0.6254], ["O", 0.471, 0.2264, 0.7757], ["P", 0.9846, 0.3389, 0.667], ["O", 0.51, 0.3867, 0.7369], ["O", 0.6135, 0.0111, 0.6923], ["O", 0.3352, 0.4567, 0.7244], ["O", 0.2751, 0.698, 0.7903], ["P", 0.4129, 0.676, 0.7963], ["O", 0.3351, 0.8693, 0.8454], ["P", 0.4894, 0.0159, 0.9155], ["O", 0.2515, 0.2053, 0.6463], ["P", 0.1599, 0.9152, 0.7991], ["O", 0.5153, 0.4743, 0.6903], ["O", 0.9575, 0.9356, 0.9659], ["O", 0.1313, 0.5834, 0.8317], ["P", 0.1532, 0.9406, 0.6932], ["O", 0.0886, 0.0343, 0.6921], ["O", 0.8564, 0.1705, 0.9641], ["P", 0.6249, 0.5649, 0.6112], ["P", 0.2437, 0.989, 0.9469], ["O", 0.7793, 0.086, 0.9155], ["O", 0.0531, 0.81, 0.6746], ["O", 0.0874, 0.7463, 0.8044], ["P", 0.4948, 0.8428, 0.696], ["O", 0.8808, 0.3053, 0.7564], ["O", 0.2265, 0.9795, 0.6259], ["O", 0.6379, 0.8515, 0.9643], ["O", 0.0102, 0.1249, 0.9342], ["Al", 0.2152, 0.3483, 0.8091], ["P", 0.213, 0.1094, 0.8409], ["P", 0.5087, 0.2689, 0.612], ["O", 0.795, 0.6275, 0.9637], ["P", 0.2995, 0.1053, 0.6472], ["O", 0.7082, 0.8637, 0.7574], ["P", 0.1205, 0.5998, 0.898], ["P", 0.8889, 0.1646, 0.9344], ["O", 0.1529, 0.1168, 0.8659], ["O", 0.0171, 0.505, 0.9632], ["O", 0.659, 0.4921, 0.9221], ["O", 0.2915, 0.342, 0.7703], ["O", 0.9891, 0.5935, 0.9029], ["O", 0.5008, 0.8184, 0.7273], ["O", 0.6235, 0.2681, 0.5955]]}, "definitions": "The barrier for holes is the channel's valence edge less the insulator's, and that for electrons is the insulator's conduction edge less the channel's. By our own rule, the glass's valence edge passes over one filled level for every 20 anions, which in oxides usually puts it 0.2 to 0.7 eV under the highest, and with nitrogen can put it further. Its conduction edge passes over up to as many empty levels that are spread over fewer than ten atoms.", "run_times": ["r²SCAN and HSE06 on the channel's crystal (4 atoms): 11 s on 16 vCPUs (Intel Xeon).", "melt, quench and vibrations of the glass with PET-MAD, 6 runs (109 atoms): 1,980 to 2,245 s each on 4 vCPUs (AMD EPYC).", "r²SCAN relaxation of the glass in the DFT code, 6 runs (109 atoms): 402 to 866 s each on 16 vCPUs (AMD EPYC, Intel Xeon).", "levels of the glass in the DFT code, once with HSE06 and twice with dielectric-dependent PBE0, 6 runs (109 atoms): 242 to 1,075 s each on 16 vCPUs (AMD EPYC, Intel Xeon).", "melt and quench of the insulator on the channel with PET-MAD, 10 runs (293 atoms): 911 to 1,901 s each on 16 vCPUs (AMD EPYC, Intel Xeon).", "r²SCAN relaxation of the stack in the DFT code, 10 runs (383 atoms): 719 to 1,563 s each on 16 vCPUs (AMD EPYC, Intel Xeon)."]}